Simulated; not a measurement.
{"formula": "MnP4O12", "space_group": "P2_1/c", "property": "Bader charges", "method": {"name": "r²SCAN+U (U = 1.7 eV on Mn), with Bader's analysis of the density", "program": "our DFT code", "known_error": "In our tests on over 100 crystals, our DFT code's and VASP's mean charges of an element differed by 0.01 e in the median, and by about 0.3 e at most, in perchlorates, where our DFT code's match a calculation with all the electrons."}, "notes": ["Sites are numbered by element in the order of the structure's list, and are given only where an element's atoms differ by 0.05 e or more.", "A Bader charge is not an oxidation state: in a salt it's usually smaller, and in an alloy it also counts how the atoms share the space.", "Our own script averages the atoms' charges, and gives any maximum of the density on a bond between two like atoms of a non-metal or metalloid to those atoms.", "The remaining notes are on the crystal's structure and ground state.", "In our tests on oxides, the gap in r²SCAN with a U missed measured ones by 0.5 eV on average, and was about as often too wide as too narrow.", "r²SCAN+U can choose the wrong magnetic order, or give one to a crystal that really has none."], "caution": "The crystal's structure or ground state is in some doubt; see the notes after the results.", "structure": {"cell": {"a": 7, "b": 8.643, "c": 8.283, "beta": 125.56}, "sites": [["Mn", "2a", 0, 0, 0], ["P", "4e", 0.2086, 0.2422, 0.3485], ["P", "4e", 0.4533, 0.0667, 0.7417], ["O", "4e", 0.0201, 0.172, 0.1507], ["O", "4e", 0.1252, 0.1153, 0.892], ["O", "4e", 0.2985, 0.5723, 0.7043], ["O", "4e", 0.2986, 0.1156, 0.5105], ["O", "4e", 0.3588, 0.5737, 0.2665], ["O", "4e", 0.4254, 0.2154, 0.8448]], "relaxed_in": "r²SCAN+U (U = 1.7 eV on Mn)", "starting_structure": "a calculated one from the Alexandria database"}, "values": {"mean_charges_e": {"Mn": 2.19, "P": 3.89, "O": -1.48}, "charges_of_unlike_sites_e": {"P1": 3.92, "P2": 3.85, "O1": -1.39, "O2": -1.42, "O3": -1.39, "O4": -1.6, "O5": -1.49, "O6": -1.58}, "mean_basin_volumes_Å3": {"Mn": 6.4, "P": 2.9, "O": 15.3}}, "ground_state": {"method": "r²SCAN+U", "program": "our DFT code", "energy_above_hull_meV_per_atom": 41, "magnetic_order": "ferromagnetic", "kind_of_order_is_decided_in_this_method": false}, "notes_on_the_results": {"notes": ["The remaining notes are on the crystal's structure and ground state.", "Another structure of this formula, one from the Materials Project in space group Pbcn, lies 10 meV per atom below the crystal.", "The magnetic order is undecided, since the lowest states are too close to rank with confidence."]}, "run_times": {"this_property": ["Our DFT code, r²SCAN+U single point with Bader charges (34 atoms, 192 k-points, spin-polarised): 1.9 min on 16 vCPUs (AMD EPYC)."]}}